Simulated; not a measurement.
{"formula": "Mn3Si5", "space_group": "P-4n2", "property": "electric field gradients and quadrupole couplings", "method": {"name": "r²SCAN", "program": "dft", "known_error": "In our tests on 74 crystals, none a known magnet or with a U, 83 quadrupole couplings lay typically 10% from the measured ones, but small ones can be far off, and in four salts with nearly degenerate d orbitals Fe's Mössbauer splittings were mostly 1.6 to 3 times too large."}, "notes": ["The gradients are for atoms at rest. Vzz is the tensor's principal value of largest size. A coupling is the size of eQVzz/h, for the isotope's tabulated quadrupole moment Q (Stone, IAEA, INDC(NDS)-0833, 2021). A site's number counts its element's sites in the structure's order.", "The gradients are those of the magnetic state, whose order, uneven filling of the orbitals or slight distortion can give a site a gradient or an asymmetry that the structure's symmetry forbids. Where it makes a site's atoms differ, the largest is given. An NQR line leaves out the hyperfine field of that order, which would split it.", "The remaining notes are on the crystal's structure and ground state.", "r²SCAN can give a metal moments that are too large, or that the real one lacks, and can choose the wrong order."], "caution": "Some of these results are doubtful; see the notes after them.", "values": {"sites": {"Mn1": {"Vzz_1e21_V_per_m2": -2.73, "asymmetry": 0.0, "Vzz_axis": "along c", "isotope": "55Mn", "quadrupole_coupling_size_MHz": 21.8, "highest_NQR_line_MHz": 6.54}, "Mn2": {"Vzz_1e21_V_per_m2": 2.85, "asymmetry": 0.02, "Vzz_axis": "at right angles to c", "isotope": "55Mn", "quadrupole_coupling_size_MHz": 22.8, "highest_NQR_line_MHz": 6.83}, "Mn3": {"Vzz_1e21_V_per_m2": 4.2, "asymmetry": 0.51, "Vzz_axis": "at right angles to c", "isotope": "55Mn", "quadrupole_coupling_size_MHz": 33.5, "highest_NQR_line_MHz": 9.6}, "Mn4": {"Vzz_1e21_V_per_m2": 3.27, "asymmetry": 0.99, "isotope": "55Mn", "quadrupole_coupling_size_MHz": 26.1, "highest_NQR_line_MHz": 6.91}, "Si1": {"Vzz_1e21_V_per_m2": -4.62, "asymmetry": 0.0}, "Si2": {"Vzz_1e21_V_per_m2": 6.44, "asymmetry": 0.74}, "Si3": {"Vzz_1e21_V_per_m2": -4.38, "asymmetry": 0.63}}}, "structure": {"cell": {"a": 5.429, "c": 12.887}, "sites": [["Mn", "2a", 0, 0, 0], ["Mn", "2c", 0, 0.5, 0.25], ["Mn", "4e", 0, 0, 0.3232], ["Mn", "4h", 0, 0.5, 0.5862], ["Si", "4f", 0.3367, 0.1633, 0.25], ["Si", "8i", 0.1512, 0.2772, 0.4443], ["Si", "8i", 0.1581, 0.8174, 0.1542]], "relaxed_in": "r²SCAN", "starting_structure": "a guess, made by putting other elements into another crystal's structure, and relaxing or resizing it with learned potentials"}, "ground_state": {"method": "r²SCAN", "program": "dft", "energy_above_hull_meV_per_atom": 54, "magnetic_order": "ferrimagnetic"}, "notes_on_the_results": {"notes": ["By Löwdin's projections, Mn2's d orbitals hold 6.08 electrons, and dxy + dx²−y² − (dxz + dyz)/2 − dz² is +0.11, with z along the axis of Vzz; Mn3's d orbitals hold 6.25 electrons, and dxy + dx²−y² − (dxz + dyz)/2 − dz² is +0.14, with z along the axis of Vzz; Mn4's d orbitals hold 6.26 electrons, and dxy + dx²−y² − (dxz + dyz)/2 − dz² is +0.07, with z along the axis of Vzz. These counts move charge from anions to cations, so they compare only between sites with like neighbours, and to about 0.03 electron. A positive imbalance makes Vzz more positive, but uneven p orbitals, which aren't counted, often outweigh it.", "At Si1, Si2 and Si3, a coarser mesh of k-points may change the gradient by up to a quarter, or by 0.04 × 10²¹ V/m² where it is small.", "Where the asymmetry is near 1, Vzz's sign and axis say little."]}, "run_times": {"this_property": ["r²SCAN single point with electric field gradients, 2 runs (32 atoms, spin-polarised): 2.0 min (128 k-points) and 3.5 min (256 k-points) on 16 vCPUs (AMD EPYC).", "r²SCAN single point (32 atoms, 256 k-points, spin-polarised): 4.0 min on 16 vCPUs (AMD EPYC).", "Together these used 2.5 vCPU-hours."]}}